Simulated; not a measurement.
{"formula": "NiSnO3", "space_group": "R3c", "property": "band gap", "method": {"name": "HSE06, without phonons or spin–orbit coupling, but for the values that name the coupling", "program": "dft", "known_error": "In our tests on 44 magnetic insulators of 3d metals, HSE06 missed the measured gap, mostly an edge of absorption, by 0.7 eV on average, and was usually too wide."}, "notes": ["Excitations within a partly filled d shell can absorb light far below this gap.", "That is with the moments along c, and is only an estimate, since a magnet's band edges may be other states in the two methods.", "Coordinates of k are in the reciprocal axes of the conventional cell.", "The remaining notes are on the crystal's structure and ground state.", "r²SCAN+U can choose the wrong magnetic order, or give one to a crystal that really has none."], "caution": "The crystal's structure or ground state is in some doubt; see the notes after the results.", "structure": {"cell": {"a": 5.221, "c": 14.013}, "sites": [["Ni", "6a", 0, 0, 0], ["Sn", "6a", 0, 0, 0.2048], ["O", "18b", 0.0332, 0.3647, 0.2691]], "relaxed_in": "r²SCAN+U (U = 2.4 eV on Ni)", "starting_structure": "a calculated one from the Alexandria database"}, "values": {"band_gap_eV": 2.94, "gap_type": "indirect", "valence_top_at": "zone-boundary point k = (0.5, 0, 0.5)", "conduction_bottom_at": "Γ", "least_direct_gap_eV": 3.03, "least_direct_gap_at": "Γ", "band_gap_with_spin_orbit_eV": 2.93, "sizes_of_the_largest_moments_within_atomic_spheres_μB": {"Ni": 1.7}}, "ground_state": {"method": "r²SCAN+U", "program": "dft", "energy_above_hull_meV_per_atom": 22, "band_gap_eV": 2.05, "band_gap_with_spin_orbit_eV": 2.04, "magnetic_order": "antiferromagnetic"}, "notes_on_the_results": {"notes": ["The gap with spin–orbit coupling is HSE06's, less the 0.01 eV that the coupling takes from the gap in r²SCAN+U on this structure.", "The remaining notes are on the crystal's structure and ground state.", "Learned potentials relaxed some other structures of this formula and put them higher, and DFT didn't calculate them, so one may still be lower."]}, "run_times": {"this_property": ["HSE06 single point with band energies (10 atoms, 4×4×4 k-mesh, bands at 1 k-point, spin-polarised): 84 s on 16 vCPUs (Intel Xeon)."]}}